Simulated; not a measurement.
{"formula": "BaBiPuO6", "space_group": "P-31c", "property": "band gap", "method": {"name": "HSE06, without phonons or spin–orbit coupling", "program": "dft", "known_error": "We have no test on such magnets, and in our tests on four magnetic dioxides of actinides HSE06 missed the measured gap by 0.3 eV on average."}, "notes": ["Whether the gap is direct is judged in the zone of the magnetic cell, which is twice as large as the crystal's primitive cell and folds its bands.", "Spin–orbit coupling, which is left out, splits a partly filled f shell, and may change this gap markedly.", "The remaining notes are on the crystal's structure and ground state.", "A partly filled 5f shell has several states in r²SCAN, and a calculation can end in one that is up to 0.1 eV per atom above the lowest, with another gap and another ranking of the magnetic orders.", "r²SCAN puts the filled 5f levels of plutonium too high and the empty ones too low, so the real gap may be much wider than r²SCAN's, as it was by 1.5 to 2 eV in our tests of three dioxides.", "r²SCAN can choose the wrong magnetic order, or give one to a crystal that really has none."], "caution": "The crystal's structure or ground state is in some doubt; see the notes after the results.", "values": {"band_gap_eV": 2.89, "gap_type": "direct", "least_direct_gap_eV": 2.89, "band_gap_with_spin_orbit_eV": null}, "structure": {"cell": {"a": 5.898, "c": 10.843}, "sites": [["Ba", "2b", 0, 0, 0], ["Bi", "2c", "1/3", "2/3", 0.25], ["Pu", "2d", "2/3", "1/3", 0.25], ["O", "12i", 0.0413, 0.3916, 0.6473]], "relaxed_in": "r²SCAN", "starting_structure": "a calculated one from the Alexandria database"}, "ground_state": {"method": "r²SCAN", "program": "dft", "energy_above_hull_meV_per_atom": 86, "band_gap_eV": 2.02, "band_gap_with_spin_orbit_eV": 1.6, "magnetic_order": "antiferromagnetic", "kind_of_order_is_decided_in_this_method": false}, "notes_on_the_results": {"notes": ["HSE06 with spin–orbit coupling isn't set up here for magnets. The change that the coupling makes in r²SCAN would leave a gap of 2.47 eV, but what it does to this partly filled shell there needn't hold in HSE06.", "The remaining notes are on the crystal's structure and ground state.", "The ground state's moments on plutonium are the spins alone, without the orbital moments that spin–orbit coupling brings. The real moments on plutonium, and their order, may be quite different, or they may vanish.", "The magnetic order is undecided, since the lowest states are too close to rank with confidence.", "The ground state's band edges weren't searched for again with spin–orbit coupling, so its gap with that may be too wide."]}, "run_times": {"this_property": ["HSE06 single point with band energies, 2 runs (36 atoms, 12 k-points, bands at 6 k-points, spin-polarised): 11 to 19 min each on 32 vCPUs.", "PBEsol+U single point, 2 runs (36 atoms, 4 k-points, spin-polarised): 52 to 70 s each on 4 vCPUs (Intel Xeon).", "PBEsol+U search for the lowest filling of the orbitals (36 atoms, 4 k-points, spin-polarised, light settings): 39 s on 4 vCPUs (Intel Xeon).", "Together these used 16 vCPU-hours."]}}